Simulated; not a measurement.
{"formula": "Cs2PuCl6", "space_group": "P-3m1", "property": "infrared spectrum", "method": {"name": "r²SCAN+rVV10, from the harmonic vibrations at Γ and the Born charges, with those charges from Berry phases, and with the electronic permittivity in HSE06", "program": "dft", "known_error": "In our tests of r²SCAN on 200 measured infrared and Raman lines of 41 crystals, half of the frequencies were within 1.6% and nine in ten within 7%, soft ones worst, but no intensity was compared with a measurement; none of those tests was on a magnet."}, "notes": ["In our tests HSE06's electronic permittivity was 5% below the measured one in MnO, and 7 to 25% below PBEsol+U's in four oxides.", "By symmetry, the optical modes are 3A1g + 4Eg, seen in Raman spectra alone; 3A2u + 4Eu, seen in infrared spectra alone; and A1u + A2g, seen in neither.", "Only a few kinds of bond are examined in naming a mode's motion, so it may also stretch others.", "The magnetic order has less symmetry than the atoms, and the modes are averaged over its domains, so any splitting that it causes is left out.", "The lines are at their harmonic, transverse frequencies. Stability away from Γ wasn't calculated. Intensities are areas, averaged over directions and for a mole of the formula as it's written. A relative one has the largest as 100, and is null where symmetry forbids the line. Brackets give the direction of the field that is absorbed. Only the main shares of the kinetic energy are given.", "The values leave out spin–orbit coupling.", "The remaining notes are on the crystal's structure and ground state.", "A partly filled 5f shell has several states in r²SCAN, and a calculation can end in one that is up to 0.1 eV per atom above the lowest, with another gap and another ranking of the magnetic orders.", "r²SCAN puts the filled 5f levels of plutonium too high and the empty ones too low, so the real gap may be much wider than r²SCAN's, as it was by 1.5 to 2 eV in our tests of three dioxides.", "r²SCAN+rVV10 can choose the wrong magnetic order, or give one to a crystal that really has none."], "caution": "The crystal's structure or ground state is in some doubt; see the notes after the results.", "structure": {"cell": {"a": 7.413, "c": 5.943}, "sites": [["Cs", "2d", "1/3", "2/3", 0.2638], ["Pu", "1a", 0, 0, 0], ["Cl", "6i", 0.1691, 0.8309, 0.7602]], "relaxed_in": "r²SCAN+rVV10", "starting_structure": "a measured one from the Crystallography Open Database"}, "values": {"infrared_active_lines": 7, "strongest_line_cm-1": 261, "its_intensity_km_per_mol": 562, "total_intensity_km_per_mol": 1048, "highest_polar_longitudinal_frequency_cm-1": 294, "lines": [{"frequency_cm-1": 46, "symmetry": "A2g", "relative_intensity": null, "raman_active": false, "kinetic_energy": "Cl 100%", "motion": "turns PuCl₆ groups"}, {"frequency_cm-1": 52, "symmetry": "A1g", "relative_intensity": null, "raman_active": true, "kinetic_energy": "Cs 99%"}, {"frequency_cm-1": 52, "symmetry": "Eg", "relative_intensity": null, "raman_active": true, "kinetic_energy": "Cs 91%"}, {"frequency_cm-1": 60, "symmetry": "A2u (∥ c)", "relative_intensity": 4, "raman_active": false, "kinetic_energy": "Cs 60%, Pu 32%"}, {"frequency_cm-1": 63, "symmetry": "Eu (⊥ c)", "relative_intensity": 16, "raman_active": false, "kinetic_energy": "Cs 63%, Pu 21%, Cl 16%"}, {"frequency_cm-1": 65, "symmetry": "Eg", "relative_intensity": null, "raman_active": true, "kinetic_energy": "Cl 91%", "motion": "turns PuCl₆ groups"}, {"frequency_cm-1": 101, "symmetry": "A1u", "relative_intensity": null, "raman_active": false, "kinetic_energy": "Cl 100%", "motion": "bends PuCl₆ groups"}, {"frequency_cm-1": 104, "symmetry": "Eu (⊥ c)", "relative_intensity": 1, "raman_active": false, "kinetic_energy": "Cl 99%", "motion": "bends PuCl₆ groups"}, {"frequency_cm-1": 105, "symmetry": "A2u (∥ c)", "relative_intensity": 10, "raman_active": false, "kinetic_energy": "Cl 80%, Pu 17%", "motion": "bends PuCl₆ groups"}, {"frequency_cm-1": 116, "symmetry": "Eu (⊥ c)", "relative_intensity": 16, "raman_active": false, "kinetic_energy": "Cl 76%, Pu 24%", "motion": "bends PuCl₆ groups"}, {"frequency_cm-1": 117, "symmetry": "Eg", "relative_intensity": null, "raman_active": true, "kinetic_energy": "Cl 99%", "motion": "bends PuCl₆ groups"}, {"frequency_cm-1": 136, "symmetry": "A1g", "relative_intensity": null, "raman_active": true, "kinetic_energy": "Cl 99%", "motion": "bends PuCl₆ groups"}, {"frequency_cm-1": 235, "symmetry": "Eg", "relative_intensity": null, "raman_active": true, "kinetic_energy": "Cl 100%", "motion": "stretches Pu–Cl antisymmetrically"}, {"frequency_cm-1": 261, "symmetry": "Eu (⊥ c)", "relative_intensity": 100, "raman_active": false, "kinetic_energy": "Cl 79%, Pu 21%", "motion": "stretches Pu–Cl antisymmetrically"}, {"frequency_cm-1": 268, "symmetry": "A2u (∥ c)", "relative_intensity": 40, "raman_active": false, "kinetic_energy": "Cl 82%, Pu 18%", "motion": "stretches Pu–Cl antisymmetrically"}, {"frequency_cm-1": 301, "symmetry": "A1g", "relative_intensity": null, "raman_active": true, "kinetic_energy": "Cl 100%", "motion": "stretches Pu–Cl symmetrically"}]}, "ground_state": {"method": "r²SCAN+rVV10", "program": "dft", "energy_above_hull_meV_per_atom": 0, "magnetic_order": "ferromagnetic", "kind_of_order_is_decided_in_this_method": false}, "notes_on_the_results": {"notes": ["The Born charges, as means over directions and each element's atoms, are 1.39 for Cs, 3.79 for Pu and −1.10 for Cl. A line's dipole needn't follow from the mean Born charges, since their principal values run from −1.98 to −0.62 for Cl.", "The remaining notes are on the crystal's structure and ground state.", "The ground state's moments on plutonium are the spins alone, without the orbital moments that spin–orbit coupling brings. The real moments on plutonium, and their order, may be quite different, or they may vanish.", "The magnetic order is undecided, since an order that lay near or below parallel spins in rougher runs has no final run on this structure.", "A distortion to a lower symmetry strains the crystal by up to 0.6% and shifts atoms by up to 0.02 Å, which is averaged out in the structure that is given."]}, "run_times": {"this_property": ["r²SCAN+rVV10 finite-difference Γ-point phonons with their ground state (9 atoms, 96 k-points, spin-polarised): 30 min on 16 vCPUs (Intel Xeon).", "r²SCAN+rVV10 single point with Berry-phase polarisation, 17 runs (9 atoms, 175 k-points, spin-polarised): 61 s to 8.1 min each on 16 vCPUs, summing to 57 min.", "HSE06 single point (9 atoms, 30 k-points, spin-polarised): 8.6 min on 16 vCPUs (AMD EPYC).", "HSE06 DFPT permittivity and Born charges with their ground state (9 atoms, 30 k-points, spin-polarised): 18 min on 32 vCPUs (AMD EPYC).", "Together these used 35 vCPU-hours."]}}